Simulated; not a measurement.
{"material": "amorphous In₅₆Sn₄₄ oxide", "family": "amorphous oxide semiconductors", "design": {"base": "In", "second": "Sn", "second_percent": 44, "third": null, "third_percent": 0, "fourth": null, "fourth_percent": 0}, "nominal_atomic_percent": {"In": 20.59, "O": 63.24, "Sn": 16.18}, "method": "One cell of this glass, which learned potentials quenched from the melt and DFT then relaxed. One cell's values scatter about the glass's. Springs kept the hot anions from pairing. So fast a quench leaves more disorder than a real glass has, and the composition may really crystallise or unmix. VASP then calculated the cells in r²SCAN+rVV10 at one k-point, without spin. A cell counts as relaxed if no force is over 0.15 eV/Å. A learned potential proposes how the ions follow a strain or a field, and directions in which it slides are pinned. That can leave one cell's modulus a fifth too high. The moduli are Voigt's averages, an upper bound. Neighbours are counted within 1.32 times the cation's usual distance to its three nearest anions, and their means are over the cations. The mean bond length averages each kind of bond's median. The formation energy is from the elements' crystals and molecules, whose runs had their own cutoff and k-meshes, with no correction. The electrons' responses are plain r²SCAN's. ε∞ is from our DFT code, by perturbation theory on a 3×3×3 mesh, with the cells as VASP had relaxed them. The ions' part of κ is VASP's, with Born charges from a finite field at one k-point. The spectrum is VASP's, of independent electrons on a 3×3×3 mesh, with the empty bands raised by HSE06's shift. Tauc's line is fitted where α is 30,000 to 200,000 per cm, and no gap is given where it ends well below the cells' lowest transitions. The index is at 633 nm, from our DFT code's ε∞, with that spectrum's dispersion.", "check_against_measurements": {"summary": "Against measurements on dense films and bulk glasses of oxides and oxynitrides, this method's mean error, and its root-mean-square error in a change, were: density 1% low and 5% (45 cases); Young's modulus 18% low and 21% (29 cases); index 1% high and 3% (34 cases); dielectric constant κ 3% low and 37% (76 cases); Tauc gap 13% low and 23% (31 cases, and 1 with no value). Over amorphous materials of all sorts, they were 1% high and 2% for 50 bond lengths, and 1% high and 13% for 53 coordination numbers. No formation energy or thermal conductivity was compared. Those cases had ε∞ from VASP's finite field at one k-point, so the index and κ with our DFT code's ε∞ haven't been compared with measurements.", "properties": {"density": {"bar": "met", "least_change_taken_as_resolved": "12%"}, "Young's modulus": {"bar": "missed, with an error in a change of 21% (23% among films), against a bar of 11% and 64% for predicting no change", "least_change_taken_as_resolved": "26%"}, "refractive index": {"bar": "missed, with an error in a change of 4.1% among films, against a bar of 3.5% and 19% for predicting no change", "least_change_taken_as_resolved": "7%"}, "dielectric constant κ": {"bar": "missed, with an error in a change of 37% (45% among films), against a bar of 15% and 90% for predicting no change", "least_change_taken_as_resolved": "57%"}, "mean bond length": {"bar": "missed, with an error in a change of 2.7% among films, against a bar of 2% and 22% for predicting no change", "least_change_taken_as_resolved": "4%"}, "mean coordination number": {"bar": "missed, with an error in a change of 13% (15% among films), against a bar of 10% and 69% for predicting no change", "least_change_taken_as_resolved": "17%"}}}, "atoms_in_the_cell": {"In": 20, "O": 62, "Sn": 16}, "density_g_per_cm3": 6.797, "youngs_modulus_gpa": 110.115, "mean_coordination": 5.833, "mean_bond_length_angstrom": 2.129, "formation_energy_ev_per_atom": -1.772, "static_dielectric_constant": 16.781, "refractive_index": 2.189, "bulk_modulus_gpa": 105.03, "shear_modulus_gpa": 41.545, "electronic_dielectric_constant": 4.474, "hse06_gap_between_levels_at_gamma_ev": 1.995, "failures": [], "structure_from_the_learned_potential": {"cubic_cell_side_angstrom": 10.829, "positions_angstrom": {"In": [[6.531, 0.891, 4.755], [6.357, 5.556, 6.513], [4.165, 0.374, 10.057], [10.329, 7.142, 1.421], [9.445, 3.981, 1.729], [9.525, 8.765, 9.224], [3.152, 6.621, 5.989], [3.887, 3.416, 8.041], [9.08, 5.712, 9.447], [3.472, 7.035, 1.898], [10.384, 1.843, 10.249], [1.61, 9.76, 4.626], [0.247, 7.119, 6.63], [1.072, 4.883, 3.729], [5.841, 8.208, 8.365], [6.974, 8.389, 0.684], [2.393, 8.071, 9.195], [5.144, 5.652, 10.144], [7.556, 0.289, 8.352], [9.975, 1.451, 4.455]], "O": [[9.421, 7.484, 5.214], [10.723, 9.075, 2.235], [4.933, 3.625, 9.76], [5.288, 8.372, 2.338], [4.116, 9.398, 8.614], [7.129, 7.637, 6.843], [2.689, 9.033, 1.511], [7.757, 4.823, 2.618], [6.266, 2.81, 1.117], [5.619, 3.258, 4.128], [6.256, 10.543, 6.822], [2.164, 10.41, 9.871], [3.736, 9.752, 4.108], [6.514, 1.178, 10.005], [9.955, 4.329, 8.077], [8.134, 1.679, 5.701], [1.177, 0.799, 3.886], [7.09, 9.471, 4.443], [8.591, 2.095, 8.643], [2.087, 6.678, 7.716], [6.4, 6.465, 4.485], [10.427, 2.78, 5.993], [10.092, 5.723, 3.028], [5.472, 7.621, 10.434], [5.387, 10.346, 0.605], [2.647, 3.4, 3.419], [7.4, 9.288, 9.372], [8.095, 10.089, 1.143], [9.566, 7.068, 8.038], [1.118, 5.186, 5.785], [8.32, 7.759, 2.592], [3.182, 0.988, 1.423], [8.189, 4.849, 5.614], [4.559, 1.24, 5.466], [9.163, 10.085, 7.418], [1.475, 7.812, 5.086], [10.452, 5.224, 0.182], [6.83, 3.757, 7.704], [5.131, 6.226, 8.088], [8.803, 7.429, 10.776], [2.182, 10.63, 6.547], [1.273, 3.095, 0.557], [3.806, 6.713, 4.001], [0.675, 1.882, 8.467], [1.673, 5.843, 1.897], [5.742, 0.616, 2.877], [4.108, 1.289, 8.249], [4.505, 8.438, 6.205], [3.018, 6.404, 10.503], [2.509, 2.771, 6.518], [0.681, 8.869, 8.001], [9.792, 10.102, 4.749], [8.724, 2.548, 0.424], [10.399, 10.58, 9.822], [0.29, 0.819, 1.227], [0.668, 8.061, 10.611], [8.384, 0.936, 3.049], [7.35, 4.977, 10.275], [2.034, 4.213, 8.89], [10.776, 3.065, 3.064], [4.781, 5.397, 1.456], [4.312, 4.626, 6.193]], "Sn": [[6.988, 0.94, 1.294], [8.62, 3.261, 6.85], [1.659, 4.941, 10.788], [6.974, 3.102, 9.757], [4.196, 10.563, 6.838], [1.613, 1.967, 2.253], [4.207, 10.255, 2.239], [8.339, 8.982, 6.01], [0.979, 9.868, 0.658], [0.876, 3.665, 7.268], [8.894, 9.703, 2.974], [5.286, 8.171, 4.351], [0.977, 10.789, 8.178], [5.899, 4.196, 2.462], [8.364, 6.208, 4.05], [3.817, 3.029, 4.997]]}}, "structure_relaxed_by_dft": {"cubic_cell_side_angstrom": 10.822, "positions_angstrom": {"In": [[6.522, 0.894, 4.747], [6.351, 5.548, 6.508], [4.153, 0.376, 10.053], [10.336, 7.13, 1.427], [9.422, 3.97, 1.733], [9.522, 8.751, 9.237], [3.149, 6.617, 5.988], [3.879, 3.409, 8.035], [9.065, 5.702, 9.441], [3.466, 7.037, 1.892], [10.368, 1.842, 10.24], [1.599, 9.749, 4.606], [0.247, 7.109, 6.632], [1.076, 4.892, 3.727], [5.829, 8.211, 8.349], [6.961, 8.391, 0.678], [2.397, 8.064, 9.185], [5.134, 5.651, 10.132], [7.56, 0.282, 8.359], [9.976, 1.463, 4.436]], "O": [[9.419, 7.478, 5.218], [10.718, 9.075, 2.239], [4.918, 3.616, 9.762], [5.291, 8.361, 2.334], [4.102, 9.399, 8.609], [7.125, 7.633, 6.836], [2.686, 9.036, 1.517], [7.745, 4.815, 2.629], [6.259, 2.817, 1.124], [5.624, 3.235, 4.128], [6.253, 10.538, 6.828], [2.151, 10.422, 9.859], [3.741, 9.746, 4.109], [6.508, 1.173, 10.002], [9.947, 4.325, 8.072], [8.123, 1.689, 5.686], [1.19, 0.807, 3.884], [7.089, 9.476, 4.443], [8.587, 2.097, 8.634], [2.086, 6.665, 7.719], [6.394, 6.455, 4.484], [10.424, 2.773, 5.984], [10.083, 5.719, 3.029], [5.455, 7.623, 10.422], [5.387, 10.331, 0.594], [2.66, 3.404, 3.406], [7.401, 9.268, 9.362], [8.093, 10.085, 1.136], [9.559, 7.062, 8.037], [1.122, 5.181, 5.781], [8.309, 7.76, 2.603], [3.182, 0.984, 1.424], [8.193, 4.843, 5.611], [4.547, 1.23, 5.45], [9.176, 10.09, 7.417], [1.475, 7.809, 5.094], [10.445, 5.196, 0.174], [6.823, 3.753, 7.701], [5.123, 6.22, 8.078], [8.794, 7.411, 10.784], [2.172, 10.611, 6.541], [1.317, 3.087, 0.553], [3.799, 6.708, 3.994], [0.671, 1.884, 8.461], [1.659, 5.851, 1.896], [5.754, 0.611, 2.865], [4.11, 1.291, 8.24], [4.502, 8.434, 6.208], [3.019, 6.403, 10.499], [2.505, 2.763, 6.505], [0.684, 8.856, 7.998], [9.792, 10.105, 4.747], [8.706, 2.52, 0.438], [10.377, 10.575, 9.825], [0.293, 0.828, 1.228], [0.667, 8.055, 10.609], [8.396, 0.953, 3.032], [7.336, 4.97, 10.274], [2.034, 4.207, 8.881], [10.778, 3.071, 3.056], [4.765, 5.39, 1.453], [4.32, 4.622, 6.181]], "Sn": [[7.004, 0.955, 1.29], [8.618, 3.254, 6.845], [1.66, 4.935, 10.778], [6.951, 3.1, 9.745], [4.187, 10.56, 6.829], [1.62, 1.972, 2.252], [4.218, 10.247, 2.236], [8.34, 8.98, 6.012], [0.982, 9.868, 0.663], [0.877, 3.662, 7.259], [8.887, 9.7, 2.972], [5.283, 8.162, 4.349], [0.953, 10.78, 8.167], [5.884, 4.199, 2.471], [8.363, 6.206, 4.051], [3.814, 3.026, 4.991]]}}, "run_times": ["melt and quench on the learned potential PET-MAD-S 1.6, 3 runs (98 atoms): 7,139 to 14,833 s each on 4 vCPUs (Intel Xeon).", "r²SCAN response to a field in our DFT code, 4 runs (98 to 103 atoms): 30 to 37 s each on one H100."]}